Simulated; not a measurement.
{"formula": "Zr2RhAs", "space_group": "Amm2", "property": "electric field gradients and quadrupole couplings", "method": {"name": "r²SCAN", "program": "dft", "known_error": "In our tests on 74 crystals, 83 quadrupole couplings of various elements lay typically 10% from the measured ones, and within 25% four times in five, though small ones can be far off."}, "notes": ["The gradients are for atoms at rest. Vzz is the tensor's principal value of largest size. A coupling is the size of eQVzz/h, for the isotope's tabulated quadrupole moment Q (Stone, IAEA, INDC(NDS)-0833, 2021). A site's number counts its element's sites in the structure's order."], "caution": "Some of these results are doubtful; see the notes after them.", "structure": {"cell": {"a": 4.002, "b": 3.637, "c": 10.231}, "sites": [["Zr", "2a", 0, 0, 0], ["Zr", "2b", 0.5, 0, 0.289], ["Rh", "2a", 0, 0, 0.7305], ["As", "2b", 0.5, 0, 0.5624]], "relaxed_in": "r²SCAN", "starting_structure": "a calculated one from the Alexandria database"}, "values": {"sites": {"Zr1": {"Vzz_1e21_V_per_m2": -6.3, "asymmetry": 0.58, "isotope": "91Zr", "quadrupole_coupling_size_MHz": 26.8, "highest_NQR_line_MHz": 7.59}, "Zr2": {"Vzz_1e21_V_per_m2": 6.05, "asymmetry": 0.85, "isotope": "91Zr", "quadrupole_coupling_size_MHz": 25.8, "highest_NQR_line_MHz": 6.98}, "Rh": {"Vzz_1e21_V_per_m2": 5.27, "asymmetry": 0.56}, "As": {"Vzz_1e21_V_per_m2": -4.79, "asymmetry": 0.53, "Vzz_axis": "along b", "isotope": "75As", "quadrupole_coupling_size_MHz": 36.1, "highest_NQR_line_MHz": 18.8}}}, "ground_state": {"method": "r²SCAN", "program": "dft", "energy_above_hull_meV_per_atom": 87, "magnetic_order": "none"}, "notes_on_the_results": {"notes": ["By Löwdin's projections, As's p orbital along the axis of Vzz holds 1.32 electrons, and the two across it 1.29 each on average. These counts move charge from anions to cations, so they compare only between sites with like neighbours, and to about 0.03 electron. In our tests an imbalance of under 0.2 electron followed the gradient poorly.", "At Zr1, Zr2 and Rh, a coarser mesh of k-points may change the gradient by up to a quarter, or by 0.04 × 10²¹ V/m² where it is small.", "Where the asymmetry is near 1, Vzz's sign and axis say little."]}, "run_times": {"this_property": ["r²SCAN single point with electric field gradients, 2 runs (4 atoms): 25 s (5,400 k-points) and 60 s (13,794 k-points) on 16 vCPUs (Intel Xeon).", "r²SCAN single point (4 atoms, 3,024 k-points): 2.3 min on 4 vCPUs (Intel Xeon).", "Together these used 32 vCPU-minutes."]}}